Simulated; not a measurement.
{"formula": "Ba3In2Sn7", "space_group": "R-3m", "property": "plasma frequency and Fermi velocity", "method": {"name": "r²SCAN", "program": "The DFT code and BoltzTraP2 26.3.1", "known_error": "In our tests on 28 metals, its plasma frequencies missed the measured ones by 13% in the median and were mostly too high, most of all in the magnets Fe and FeSn, at 1.7 and 2.6 times the measured."}, "notes": ["BoltzTraP2 interpolated the bands from 9486 irreducible k-points. The sums over the Fermi surface are at 300 K, without spin–orbit coupling. The plasma frequency is Drude's, unscreened. All electrons are taken to have one mean free path λ, which isn't calculated. Correlations that make electrons heavier are left out.", "The remaining notes are on the crystal's structure and ground state.", "r²SCAN puts grey tin, the reference for Sn, about 0.1 eV per atom too far below white tin, the metal (against the real difference in Mehl et al., arXiv:2010.07168). So a metal's formation energy can be about 0.1 eV too high for each Sn atom, as our fit to measured intermetallics also finds, with a wide scatter. That changes its energy above the hull only where elemental Sn is a competing phase."], "values": {"plasma_frequency_eV": 3.2, "rms_fermi_velocity_1e5_m_per_s": 5.29, "resistivity_times_mean_free_path_1e-16_ohm_m2": 28.2, "lowest_plasma_frequency_eV": 3.13, "highest_plasma_frequency_eV": 3.32, "resistivity_times_mean_free_path_along_best_axis_1e-16_ohm_m2": 28.0, "resistivity_times_mean_free_path_along_worst_axis_1e-16_ohm_m2": 28.3}, "structure": {"cell": {"a": 6.609, "c": 30.481}, "sites": [["Ba", "3a", 0, 0, 0], ["Ba", "6c", 0, 0, 0.1407], ["In", "6c", 0, 0, 0.3409], ["Sn", "3b", 0, 0, 0.5], ["Sn", "18h", 0.156, 0.844, 0.251]], "relaxed_in": "r²SCAN", "starting_structure": "a calculated one from the Alexandria database"}, "ground_state": {"method": "r²SCAN", "program": "dft", "energy_above_hull_meV_per_atom": 132, "magnetic_order": "none"}, "notes_on_the_results": {"notes": ["The plasma frequency is 3.13 eV in the ab plane and 3.32 along c, with a root mean square of 3.20. On their own k-mesh, these sums have 0.45 states per eV and atom at the Fermi level.", "The resistivity times λ is 28.3 × 10⁻¹⁶ Ω m² in the ab plane and 28.0 along c, with a harmonic mean of 28.2."]}, "run_times": {"this_property": ["r²SCAN single point with band energies (12 atoms, 108 k-points, bands at 28 k-points): 18 s on 4 vCPUs (AMD EPYC).", "r²SCAN single point with band energies, 17 runs (12 atoms, 108 k-points): from 11 s (bands at 72 k-points) to 92 s (bands at 1,661 k-points) on 16 vCPUs, summing to 14 min.", "BoltzTraP2, band interpolation and Boltzmann transport, 5 runs (12 atoms): from 3 s (6 bands, 28 irreducible k-points) to 10 s (6 bands, 1,175 irreducible k-points) on 4 vCPUs (Intel Xeon), summing to 26 s.", "BoltzTraP2, band interpolation and Boltzmann transport, 2 runs (12 atoms, 6 bands): 53 s (3,322 irreducible k-points) and 6.8 min (9,486 irreducible k-points) on 32 vCPUs (AMD EPYC).", "Together these used 7.9 vCPU-hours."]}}